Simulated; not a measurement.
{"formula": "Sr3IrO6", "space_group": "P1", "property": "relaxed structure and formation energy", "method": {"name": "r²SCAN", "program": "dft", "known_error": "On oxides and halides in our tests, it missed measured formation enthalpies by 0.07 eV per atom and volumes by 1% on average. Its competing phases and elements may have used any of our builds. Put on one zero, their energies agreed within 0.13 meV per atom in nine of ten, but about one magnetic run in fifty ended in another state."}, "notes": ["The values with spin–orbit coupling rest on a further run, with no atom moved and the spins started along c. All the others leave it out.", "The hull is built from a list of measured and predicted phases of these elements, in the same method. Most of those were relaxed by a learned potential and then loosely by DFT, which in a few left the potential's cell as it was.", "In our tests the cohesive energies of 22 transition metals missed by 0.4 eV per atom on average, and a compound carries its elements' errors in proportion.", "A label such as Sr1 counts that element's sites, in the structure's order.", "The formation energy is relative to fcc Sr (ferromagnetic in r²SCAN, unlike the real metal; the moments lower that metal by about 8 meV per Sr atom), fcc Ir and O₂ molecules.", "Its gap is called direct or indirect in the zone of the magnetic cell, which is twice as large as the crystal's primitive cell and folds its bands.", "With spin–orbit coupling a gap in r²SCAN is usually too narrow, so it needn't be nearer the real one than the gap without.", "The magnetic orders were compared without spin–orbit coupling, which is strong on Ir, and can change which is lowest.", "r²SCAN can choose the wrong magnetic order, or give one to a crystal that really has none."], "caution": "Some of these results are doubtful; see the notes after them.", "structure": {"cell": {"a": 10.078, "b": 10.119, "c": 10.12, "alpha": 80.69, "beta": 71.33, "gamma": 60.66}, "sites": [["Sr", "1a", 0, 0, 0], ["Sr", "1a", 0.0034, 0.911, 0.3414], ["Sr", "1a", 0.0477, 0.3096, 0.0337], ["Sr", "1a", 0.1101, 0.6331, 0.8205], ["Sr", "1a", 0.1849, 0.9523, 0.6004], ["Sr", "1a", 0.3081, 0.2369, 0.3288], ["Sr", "1a", 0.3253, 0.574, 0.4484], ["Sr", "1a", 0.3328, 0.653, 0.0712], ["Sr", "1a", 0.4062, 0.968, 0.8441], ["Sr", "1a", 0.4421, 0.3072, 0.9481], ["Sr", "1a", 0.5463, 0.2241, 0.5733], ["Sr", "1a", 0.5924, 0.8779, 0.4676], ["Sr", "1a", 0.6305, 0.6246, 0.259], ["Sr", "1a", 0.7015, 0.9214, 0.0402], ["Sr", "1a", 0.7244, 0.5967, 0.9003], ["Sr", "1a", 0.8156, 0.2536, 0.7742], ["Sr", "1a", 0.8948, 0.2926, 0.4053], ["Sr", "1a", 0.9274, 0.594, 0.5539], ["Ir", "1a", 0.1738, 0.2685, 0.6873], ["Ir", "1a", 0.3433, 0.9436, 0.1862], ["Ir", "1a", 0.5016, 0.6077, 0.6971], ["Ir", "1a", 0.6627, 0.275, 0.2046], ["Ir", "1a", 0.8504, 0.9305, 0.6827], ["Ir", "1a", 1.0018, 0.6025, 0.1949], ["O", "1a", 0.0536, 0.2716, 0.5719], ["O", "1a", 0.0644, 0.7758, 0.5808], ["O", "1a", 0.0631, 0.3918, 0.2417], ["O", "1a", 0.0913, 0.1484, 0.8241], ["O", "1a", 0.1087, 0.6181, 0.3145], ["O", "1a", 0.1754, 0.0616, 0.3373], ["O", "1a", 0.1885, 0.532, 0.0344], ["O", "1a", 0.2111, 0.9555, 0.0806], ["O", "1a", 0.2527, 0.3811, 0.5449], ["O", "1a", 0.2903, 0.2607, 0.809], ["O", "1a", 0.3001, 0.7639, 0.8106], ["O", "1a", 0.3269, 0.7664, 0.2777], ["O", "1a", 0.3559, 0.0809, 0.6008], ["O", "1a", 0.368, 0.1119, 0.081], ["O", "1a", 0.4028, 0.4869, 0.6912], ["O", "1a", 0.4473, 0.3986, 0.1967], ["O", "1a", 0.4503, 0.7127, 0.5272], ["O", "1a", 0.5, 0.9187, 0.2692], ["O", "1a", 0.5226, 0.8022, 0.0416], ["O", "1a", 0.5515, 0.4973, 0.8702], ["O", "1a", 0.6034, 0.7286, 0.7017], ["O", "1a", 0.6026, 0.1357, 0.3267], ["O", "1a", 0.617, 0.3868, 0.3699], ["O", "1a", 0.645, 0.0848, 0.7852], ["O", "1a", 0.7072, 0.4566, 0.6039], ["O", "1a", 0.7083, 0.1699, 0.0355], ["O", "1a", 0.7333, 0.4143, 0.0898], ["O", "1a", 0.7747, 0.9071, 0.5434], ["O", "1a", 0.8214, 0.7774, 0.8004], ["O", "1a", 0.8163, 0.6485, 0.3521], ["O", "1a", 0.8831, 0.6075, 0.0725], ["O", "1a", 0.8833, 0.1587, 0.2132], ["O", "1a", 0.8837, 0.091, 0.5673], ["O", "1a", 0.9467, 0.8123, 0.1445], ["O", "1a", 0.9505, 0.9481, 0.8066], ["O", "1a", 0.9991, 0.4497, 0.78]], "relaxed_in": "r²SCAN", "before_relaxation": {"source": "a guess, made by putting other elements into another crystal's structure, and relaxing or resizing it with learned potentials", "space_group": "P1", "cell": {"a": 10.098, "b": 10.121, "c": 10.141, "alpha": 80.54, "beta": 71.21, "gamma": 60.48}, "sites": [["Sr", "1a", 0, 0, 0], ["Sr", "1a", 0.0036, 0.9204, 0.3415], ["Sr", "1a", 0.0463, 0.3101, 0.0326], ["Sr", "1a", 0.1024, 0.638, 0.8172], ["Sr", "1a", 0.183, 0.9617, 0.5962], ["Sr", "1a", 0.3086, 0.2407, 0.33], ["Sr", "1a", 0.3266, 0.5795, 0.4492], ["Sr", "1a", 0.3382, 0.6562, 0.0748], ["Sr", "1a", 0.4035, 0.9752, 0.8429], ["Sr", "1a", 0.4346, 0.3187, 0.9462], ["Sr", "1a", 0.5426, 0.2298, 0.5765], ["Sr", "1a", 0.5952, 0.8802, 0.4673], ["Sr", "1a", 0.6277, 0.6351, 0.2603], ["Sr", "1a", 0.6917, 0.9379, 0.0348], ["Sr", "1a", 0.7245, 0.604, 0.8975], ["Sr", "1a", 0.814, 0.2571, 0.7744], ["Sr", "1a", 0.8957, 0.3035, 0.4029], ["Sr", "1a", 0.9398, 0.6028, 0.5527], ["Ir", "1a", 0.1711, 0.2738, 0.6875], ["Ir", "1a", 0.3429, 0.95, 0.1842], ["Ir", "1a", 0.4984, 0.6129, 0.6989], ["Ir", "1a", 0.6615, 0.283, 0.2047], ["Ir", "1a", 0.8498, 0.9406, 0.6809], ["Ir", "1a", 0.9986, 0.6109, 0.1938], ["O", "1a", 0.0513, 0.2776, 0.5716], ["O", "1a", 0.0624, 0.7787, 0.5766], ["O", "1a", 0.0729, 0.3961, 0.2338], ["O", "1a", 0.0899, 0.1517, 0.8262], ["O", "1a", 0.1098, 0.6291, 0.307], ["O", "1a", 0.1708, 0.0722, 0.3322], ["O", "1a", 0.1823, 0.5544, 0.0307], ["O", "1a", 0.2117, 0.957, 0.0792], ["O", "1a", 0.2474, 0.3917, 0.5434], ["O", "1a", 0.2876, 0.2677, 0.8073], ["O", "1a", 0.3044, 0.7666, 0.8118], ["O", "1a", 0.327, 0.773, 0.2804], ["O", "1a", 0.3574, 0.0852, 0.5973], ["O", "1a", 0.3681, 0.1182, 0.0755], ["O", "1a", 0.3952, 0.4951, 0.6953], ["O", "1a", 0.444, 0.4041, 0.1973], ["O", "1a", 0.4465, 0.7202, 0.5292], ["O", "1a", 0.4961, 0.931, 0.2708], ["O", "1a", 0.5238, 0.8079, 0.0425], ["O", "1a", 0.5523, 0.5014, 0.8714], ["O", "1a", 0.6039, 0.7321, 0.7002], ["O", "1a", 0.6075, 0.1433, 0.3232], ["O", "1a", 0.6165, 0.3938, 0.3712], ["O", "1a", 0.6452, 0.1027, 0.7865], ["O", "1a", 0.6943, 0.4603, 0.6035], ["O", "1a", 0.7078, 0.1797, 0.0346], ["O", "1a", 0.7207, 0.4268, 0.0941], ["O", "1a", 0.7649, 0.9264, 0.5441], ["O", "1a", 0.8138, 0.7898, 0.7999], ["O", "1a", 0.8197, 0.6427, 0.3587], ["O", "1a", 0.882, 0.6084, 0.0751], ["O", "1a", 0.885, 0.1684, 0.2087], ["O", "1a", 0.8902, 0.0971, 0.5637], ["O", "1a", 0.9237, 0.8256, 0.1533], ["O", "1a", 0.9548, 0.9507, 0.804], ["O", "1a", 0.9949, 0.4579, 0.7808]]}}, "values": {"formation_energy_eV_per_atom": -2.306, "energy_above_hull_meV_per_atom": 0, "cohesive_energy_eV_per_atom": 5.26, "band_gap_eV": 0.77, "gap_is_direct": true, "least_direct_gap_eV": 0.77, "density_g_per_cm3": 6.44, "volume_Å3_per_atom": 14.2, "magnetic_order": "antiferromagnetic", "kind_of_order_is_decided_in_this_method": true, "net_moment_μB_per_formula_unit": 0.0, "formation_energy_with_spin_orbit_eV_per_atom": -2.313, "band_gap_with_spin_orbit_eV": 0.58, "dimensions_of_bonding": 3, "is_polar": true, "nearest_neighbours_Å": {"Ir–O": 1.88, "Sr–O": 2.33}, "neighbours": {"Sr1": "7 O (6 at 2.33 to 2.51 and 1 at 3.04 Å) [distorted SrO₇ pentagonal bipyramid]", "Sr2, Sr5, Sr6 and Sr11": "9 O at 2.53 to 3.00 Å [more O from 3.37 Å]", "Sr3 and Sr18": "10 O at 2.46 to 3.20 Å [more O from 3.55 Å]", "Sr4 and Sr16": "8 O at 2.44 to 2.93 Å [1 more O at 3.29 to 3.33 Å]", "Sr7 and Sr13": "8 O at 2.37 to 2.91 Å", "Sr8": "9 O (8 at 2.45 to 2.89 and 1 at 3.27 Å) [1 more O at 3.60 Å]", "Sr9 and Sr14": "9 O at 2.54 to 3.03 Å [1 more O at 3.49 to 3.55 Å]", "Sr10": "8 O at 2.45 to 2.94 Å", "Sr12 and Sr15": "7 O at 2.34 to 2.80 Å", "Sr17": "7 O at 2.43 to 2.61 Å [distorted SrO₇ pentagonal bipyramid; 1 more O at 3.28 Å]", "Ir1, Ir2, Ir3, Ir4, Ir5 and Ir6": "6 O at 1.88 to 1.99 Å [IrO₆ octahedron, angles 84 to 96°]", "O1, O2, O4, O8, O13, O14, O19, O31, O33 and O35": "1 Ir at 1.91 to 1.99 Å and 5 Sr at 2.33 to 3.15 Å", "O3, O22 and O27": "1 Ir at 1.92 to 1.94 Å and 3 Sr at 2.43 to 2.80 Å", "O5, O6, O9, O10, O12, O15, O16, O17, O18, O21, O26, O28, O29, O32 and O36": "1 Ir at 1.88 to 1.97 Å and 4 Sr at 2.36 to 2.94 Å", "O7 and O34": "1 Ir at 1.94 to 1.95 Å and 4 Sr (3 at 2.37 to 2.69 and 1 at 3.20 to 3.27 Å)", "O11": "1 Ir at 1.97 Å and 5 Sr at 2.75 to 3.04 Å", "O20 and O23": "1 Ir at 1.97 to 1.99 Å and 4 Sr at 2.50 to 2.61 Å", "O24": "1 Ir at 1.94 Å and 5 Sr (2 at 2.55 to 2.57 and 3 at 2.89 to 3.03 Å)", "O25": "1 Ir at 1.91 Å and 3 Sr (1 at 2.44, 1 at 2.50 and 1 at 3.03 Å)", "O30": "1 Ir at 1.93 Å and 3 Sr (1 at 2.43, 1 at 2.47 and 1 at 2.49 Å)"}, "shortest_distances_of_other_pairs_Å": {"Sr–Ir": 3.28, "Sr–Sr": 3.29}, "lowest_mixture_of_other_formulas": [{"formula": "Sr11Ir4O24", "space_group": "I4_1/a", "share_of_atoms": 0.78, "formation_energy_eV_per_atom": -2.206, "structure_is_by_analogy": true}, {"formula": "Sr4IrO6", "space_group": "R-3c", "share_of_atoms": 0.22, "formation_energy_eV_per_atom": -2.502, "structure_is_from": "the Materials Project"}], "energy_above_that_mixture_meV_per_atom": -35}, "notes_on_the_results": {"notes": ["DFT reaches this structure both by itself and after a learned potential has taken the relaxation's first steps. No distortion of lower symmetry was looked for, except any that an order of spins or orbitals brings, so the crystal may be unstable against one.", "Through its 7 to 10 O, each Sr shares faces with 4 to 7 Sr and 0 to 2 Ir, edges with 1 to 5 Sr and 1 to 2 Ir, and corners with 2 to 9 Sr and 0 to 5 Ir. Through its 6 O, each Ir shares faces with 0 to 7 Sr, edges with 0 to 10 Sr, and corners with 4 to 7 Sr.", "Another structure of this formula, one from OQMD in space group P2_1/c, lies 14 meV per atom above the crystal.", "The relaxed crystal is itself among the listed phases, one built by analogy with a form of Sr₃WO₆.", "Its band edges weren't searched for again with spin–orbit coupling, so its gap with that may be too wide.", "Without a U, the gap in r²SCAN of a compound with moments on an open d shell can be several times too narrow."]}, "run_times": {"relaxation_and_ground_state": ["The learned potential PET-MAD, first guess at the structure, which DFT may not use (60 atoms): 45 s on 4 vCPUs (AMD EPYC).", "r²SCAN single point, 63 runs: from 46 s (60 atoms, 3×3×3 k-mesh, spin-polarised, light settings) to 8.4 min (120 atoms, 32 k-points, spin-polarised) on 16 vCPUs (AMD EPYC), summing to 2.1 h.", "r²SCAN relaxation, 4 runs (spin-polarised): from 3.5 min (60 atoms, 3×3×3 k-mesh, 6 steps) to 9.1 min (60 atoms, 4×4×4 k-mesh, 8 steps) on 16 vCPUs (AMD EPYC), summing to 26 min.", "r²SCAN single point with band energies, 3 runs (120 atoms, spin-polarised): from 3.5 min (12 k-points, bands at 11 k-points) to 34 min (32 k-points, bands at 68 k-points) on 16 vCPUs, summing to 53 min.", "r²SCAN+SOC single point with band energies (120 atoms, 12 k-points, bands at 11 k-points): 16 min on 16 vCPUs (AMD EPYC).", "Together these used 59 vCPU-hours."]}}